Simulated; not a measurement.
{"formula": "CuInHfS4", "space_group": "Imma", "property": "point defect", "of": {"defect": "In vacancy"}, "method": {"name": "r²SCAN supercell at one k-point, searched from several starting structures in PBEsol, corrected for its size, and set against HSE06's band edges", "program": "VASP 6.6.1, with our DFT code for the band edges and the permittivity, and pydefect 0.10.1 for the correction"}, "notes": ["Charges from +1 to −3 were calculated, in a supercell of 56 atoms whose images lie 10.4 Å apart. There, at one mean-value k-point, away from Γ, VASP relaxed 28 defect structures with PBEsol, and then, with r²SCAN, the best at each charge that the defect held. A relaxation stops, often at its first step in the second functional, once it is predicted to gain under 4 meV more in the first or 8 meV in the second, and that gain is counted. One that runs out of steps may have up to 50 meV left. The size correction (after Kumagai and Oba) uses a static permittivity of 16 to 31 by axis, from our DFT code's perturbation theory with r²SCAN. That functional gives this crystal a direct gap of only 0.54 eV, so the permittivity is a rough one, from a coarse k-mesh that avoids the points of high symmetry.", "At a charge of −1 or above, the vacancy's holes can bond the anions around it in many ways. So further starting structures brought those anions together, or moved one towards the empty site. The most promising new structures, if any, were also relaxed in r²SCAN, and count where it finds them clearly lower. A still lower one isn't ruled out.", "The remaining notes are on the crystal's structure and ground state.", "r²SCAN puts Cu's and Ag's filled d levels too high, so such a compound's gap is typically 0.6 to 1.1 eV too narrow, and can close."], "caution": "Some of these results are doubtful; see the notes after them.", "values": {"host_band_gap_eV": 1.3, "stable_charges": [1, -1, -3], "further_charges_may_be_stable": true, "transition_levels": [{"charges": "+1/-1", "above_valence_band_eV": 0.51, "below_conduction_band_eV": 0.79}, {"charges": "-1/-3", "above_valence_band_eV": 0.53, "below_conduction_band_eV": 0.77}], "formation_energy_with_fermi_level_at_valence_band_top_eV": {"+1": 1.92, "-1": 2.94, "-2": 3.76, "-3": 4.0}, "formation_energy_with_fermi_level_in_mid_gap_eV": 2.06, "growth_for_these_energies": {"favours_the_defect": "most", "chemical_potentials_from_elements_at_0_K_eV": {"In": -1.84}, "in_equilibrium_with": ["the phases into which the crystal would decompose, in its place", "solid HfS₂ from the Materials Project", "solid CuInS₂ from the Materials Project", "solid HfS₃ from the Materials Project", "solid Cu₂InS₃ from Alexandria"]}, "opposite_growth": {"chemical_potentials_from_elements_at_0_K_eV": {"In": -0.25}, "in_equilibrium_with": ["the phases into which the crystal would decompose, in its place", "elemental Cu", "solid CuInS₂ from the Materials Project", "solid InS from the Materials Project"], "adds_to_formation_energy_eV": 1.6}}, "structure": {"cell": {"a": 7.321, "b": 7.398, "c": 10.643}, "sites": [["Cu", "4e", 0, 0.25, 0.6203], ["In", "4a", 0, 0, 0], ["Hf", "4c", 0.25, 0.25, 0.25], ["S", "8h", 0, 0.0093, 0.2546], ["S", "8i", 0.2469, 0.25, 0.0085]], "relaxed_in": "r²SCAN", "starting_structure": "a calculated one from the Alexandria database"}, "ground_state": {"method": "r²SCAN", "program": "our DFT code", "energy_above_hull_meV_per_atom": 26, "magnetic_order": "none"}, "notes_on_the_results": {"notes": ["Aligned by the mean electrostatic potential, HSE06's valence-band top lies 0.60 eV below r²SCAN's, and its conduction-band bottom 0.14 eV above r²SCAN's, whose gap is 0.56 eV with the supercell's settings. These values leave out spin–orbit coupling, which hardly changes the ground state's gap. Unless it is said below, a deep level stays put while those edges move, so its depth changes by that edge's shift.", "The level (+1/−1) takes more than one electron at once (negative U), and there the charge 0 lies 0.49 eV higher by a hydrogen-like estimate. The level (−1/−3) takes more than one electron at once (negative U), and there the charge −2 lies 0.28 eV higher.", "At a charge of −3, its 6 nearest S (at first 2.59 to 2.71 Å away) move about 0.05 Å outwards. At a charge of −1, its 6 nearest S (at first 2.59 to 2.71 Å away) move by up to 0.1 Å outwards and 0.4 Å inwards, and two S have formed a bond of 2.15 Å. At a charge of +1, one S atom nearby moves 2.1 Å, into the empty site, and then has 2 S at 2.14 Å.", "These energies put the crystal 26 meV per atom above its competing phases of other formulas, which is within the functional's error, so it is taken as level with them, which narrows the chemical potentials' range or fixes them.", "At a charge of −2 the defect can capture a hole from the valence-band top, which frees 0.81 eV. Its luminescence isn't settled, since with the atoms held the charge of −1 didn't stay on the defect, so these numbers are only for information. The relaxation is −0.43 eV within the cell, and −0.29 eV with the correction for its size, which would put the emission's peak at 1.11 eV. This capture is at the level (−1/−2), 0.81 eV above the valence-band top and 0.48 eV below the conduction-band bottom. That isn't among the levels above, since the state at a charge of −2 misses being stable by 0.28 eV where it comes nearest. In that state, with one unpaired electron and 47% of the atoms' spin on six Cu, its 6 nearest S (at first 2.59 to 2.71 Å away) move about 0.05 Å outwards.", "With the Fermi level at the conduction-band bottom, Cu on In's site and a distant vacancy of Cu together cost 0.6 eV less, so there this vacancy may turn into such a pair. With the Fermi level at the valence-band top, Hf on In's site and a distant vacancy of Hf together cost 0.8 eV less, so there this vacancy may turn into such a pair.", "The size correction reaches 1.5 eV, so the energy at a charge of −3 is less sure. Only the nearest neighbours are listed, so longer bonds may be left out."], "on_the_method": {"known_error": "This sort of defect wasn't checked systematically, but donors' levels deeper than 0.1 eV were 0.4 eV from measured ones on average, and anion vacancies' 0.6 eV; formation energies were 0.5 eV off for Schottky and Frenkel pairs, nearly all in halides, and a like calculation of neutral oxygen vacancies was 0.8 eV off."}}, "run_times": {"this_property": ["Our DFT code, r²SCAN single point (14 atoms, 45 k-points): 16 s on 4 vCPUs (Intel Xeon).", "Our DFT code, HSE06 single point (14 atoms, 4×4×4 k-mesh): 1.7 min on 16 vCPUs (Intel Xeon).", "Our DFT code, r²SCAN single point with band energies (14 atoms, 4×4×4 k-mesh, bands at 4 k-points): 14 s on 4 vCPUs (Intel Xeon).", "Our DFT code, r²SCAN DFPT permittivity and Born charges with their ground state (14 atoms, 3×3×3 k-mesh): 4.8 min on 16 vCPUs (Intel Xeon).", "Our DFT code, r²SCAN DFPT Γ-point phonons with their ground state (14 atoms, 3×3×3 k-mesh): 13 min on 16 vCPUs (Intel Xeon).", "pydefect, finite-size charge corrections, 33 runs: 1 to 3 s each on 4 vCPUs, summing to 71 s.", "Its runs, timed or not, include those on the perfect crystal, and any on an element, but not those behind its hull of competing phases."]}}